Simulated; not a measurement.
{"series": "infrared bands: dissociative adsorption, as the site's atoms change (reaction: SiH₃CH₃(g) → SiH₂CH₃* + H*; crystal: Si; face: (001)-2×1; cover of the other sites: none; site: the two atoms of one dimer)", "what_changes": "the site's atoms", "about": "These values are gathered from the members' own records, and the series may have further members that aren't given here. A pair of members is compared in the methods that have both. The methods disagree on it if two put it in opposite orders, each by more than any stated margin, and it's otherwise too close to tell if one is within that margin. Signs are counted likewise. A percentage is null where the mean size is within the margin. Agreement between methods doesn't show that they're right.", "quantities": [{"quantity": "the harmonic wavenumber of the mean C–H stretch of CH₃ on M, after the step, in cm⁻¹", "methods_and_checks": ["Plane-wave PAW DFT on slabs in VASP 6.6.1, with each method's force constants at its own minimum, for the atoms around the named group alone. In the quantity's name, M stands for an added group's central atom, A for one of the face's own atoms other than C, N, O or a chalcogen, and Hal for a halogen. A mean is over r²SCAN+rVV10's modes of that motion, by our code's assignment, whatever their phase or intensity, so neither it nor a highest mode need be where a member's band peaks. The other methods' modes are matched to those. Anharmonicity, which these values lack, lowers a stretch of H by about 4%, or more if it's hydrogen-bonded. Against 31 measured bands of groups on semiconductors, r²SCAN+rVV10's wavenumbers (with anharmonicity for stretches of H, and otherwise harmonic) are a median 0.6% off, or 12 cm⁻¹, with 12 too high. 30 are within 6%, and the worst is 7% off. Of 23 differences of 20 cm⁻¹ or more between like bands, 23 have the right sign, and their median error is 30%. That passed our marks, which were a median of 2.5%, nine in ten within 6%, four signs in five, and differences to 50%."], "members": [{"member": "at the two atoms of one dimer (bare Si and bare Ge)", "note": "Here it's the mean C–H stretch of CH₃ on Si.", "r²SCAN+rVV10": 3069.0, "rev-vdW-DF2": 2982.0, "PBEsol": 3010.0}, {"member": "at the two atoms of one dimer (bare Si and bare Si)", "note": "Here it's the mean C–H stretch of CH₃ on Si.", "r²SCAN+rVV10": 3077.0, "rev-vdW-DF2": 2991.0, "PBEsol": 3014.0}], "agreement": {"margin": 10.0, "all methods": {"on_each_member's_sign": {"agree": 2, "disagree": 0}, "on_each_pair's_order": {"agree": 0, "disagree": 0, "too_close_to_tell": 1}}, "rev-vdW-DF2 against r²SCAN+rVV10": {"on_each_member's_sign": {"agree": 2, "disagree": 0}, "on_each_pair's_order": {"agree": 0, "disagree": 0, "too_close_to_tell": 1}, "mean_difference": -86.5, "mean_absolute_difference_as_percent_of_the_mean_size": 2.8, "mean_absolute_difference_in_changes_between_members_as_percent_of_their_mean_size": null}, "PBEsol against r²SCAN+rVV10": {"on_each_member's_sign": {"agree": 2, "disagree": 0}, "on_each_pair's_order": {"agree": 0, "disagree": 0, "too_close_to_tell": 1}, "mean_difference": -61.0, "mean_absolute_difference_as_percent_of_the_mean_size": 2.0, "mean_absolute_difference_in_changes_between_members_as_percent_of_their_mean_size": null}}}, {"quantity": "the harmonic wavenumber of the mean M–H stretch of MH₂, after the step, in cm⁻¹", "methods_and_checks": ["Plane-wave PAW DFT on slabs in VASP 6.6.1, with each method's force constants at its own minimum, for the atoms around the named group alone. In the quantity's name, M stands for an added group's central atom, A for one of the face's own atoms other than C, N, O or a chalcogen, and Hal for a halogen. A mean is over r²SCAN+rVV10's modes of that motion, by our code's assignment, whatever their phase or intensity, so neither it nor a highest mode need be where a member's band peaks. The other methods' modes are matched to those. Anharmonicity, which these values lack, lowers a stretch of H by about 4%, or more if it's hydrogen-bonded. Against 31 measured bands of groups on semiconductors, r²SCAN+rVV10's wavenumbers (with anharmonicity for stretches of H, and otherwise harmonic) are a median 0.6% off, or 12 cm⁻¹, with 12 too high. 30 are within 6%, and the worst is 7% off. Of 23 differences of 20 cm⁻¹ or more between like bands, 23 have the right sign, and their median error is 30%. That passed our marks, which were a median of 2.5%, nine in ten within 6%, four signs in five, and differences to 50%."], "members": [{"member": "at the two atoms of one dimer (bare Si and bare Ge)", "note": "Here it's the mean Si–H stretch of SiH₂ on C and Ge.", "r²SCAN+rVV10": 2192.0, "rev-vdW-DF2": 2118.0, "PBEsol": 2130.0}, {"member": "at the two atoms of one dimer (bare Si and bare Si)", "note": "Here it's the mean Si–H stretch of SiH₂ on C and Si.", "r²SCAN+rVV10": 2179.0, "rev-vdW-DF2": 2109.0, "PBEsol": 2119.0}], "agreement": {"margin": 10.0, "all methods": {"on_each_member's_sign": {"agree": 2, "disagree": 0}, "on_each_pair's_order": {"agree": 0, "disagree": 0, "too_close_to_tell": 1}}, "rev-vdW-DF2 against r²SCAN+rVV10": {"on_each_member's_sign": {"agree": 2, "disagree": 0}, "on_each_pair's_order": {"agree": 0, "disagree": 0, "too_close_to_tell": 1}, "mean_difference": -72.0, "mean_absolute_difference_as_percent_of_the_mean_size": 3.3, "mean_absolute_difference_in_changes_between_members_as_percent_of_their_mean_size": 30.8}, "PBEsol against r²SCAN+rVV10": {"on_each_member's_sign": {"agree": 2, "disagree": 0}, "on_each_pair's_order": {"agree": 1, "disagree": 0}, "mean_difference": -61.0, "mean_absolute_difference_as_percent_of_the_mean_size": 2.8, "mean_absolute_difference_in_changes_between_members_as_percent_of_their_mean_size": 15.4}}}, {"quantity": "the harmonic wavenumber of the mean A–H stretch of AH, after the step, in cm⁻¹", "methods_and_checks": ["Plane-wave PAW DFT on slabs in VASP 6.6.1, with each method's force constants at its own minimum, for the atoms around the named group alone. In the quantity's name, M stands for an added group's central atom, A for one of the face's own atoms other than C, N, O or a chalcogen, and Hal for a halogen. A mean is over r²SCAN+rVV10's modes of that motion, by our code's assignment, whatever their phase or intensity, so neither it nor a highest mode need be where a member's band peaks. The other methods' modes are matched to those. Anharmonicity, which these values lack, lowers a stretch of H by about 4%, or more if it's hydrogen-bonded. Against 31 measured bands of groups on semiconductors, r²SCAN+rVV10's wavenumbers (with anharmonicity for stretches of H, and otherwise harmonic) are a median 0.6% off, or 12 cm⁻¹, with 12 too high. 30 are within 6%, and the worst is 7% off. Of 23 differences of 20 cm⁻¹ or more between like bands, 23 have the right sign, and their median error is 30%. That passed our marks, which were a median of 2.5%, nine in ten within 6%, four signs in five, and differences to 50%."], "members": [{"member": "at the two atoms of one dimer (bare Si and bare Ge)", "note": "Here it's the mean Si–H stretch of SiH on Ge and two Si.", "r²SCAN+rVV10": 2159.0, "rev-vdW-DF2": 2076.0, "PBEsol": 2089.0}, {"member": "at the two atoms of one dimer (bare Si and bare Si)", "note": "Here it's the mean Si–H stretch of SiH on three Si.", "r²SCAN+rVV10": 2153.0, "rev-vdW-DF2": 2072.0, "PBEsol": 2083.0}], "agreement": {"margin": 10.0, "all methods": {"on_each_member's_sign": {"agree": 2, "disagree": 0}, "on_each_pair's_order": {"agree": 0, "disagree": 0, "too_close_to_tell": 1}}, "rev-vdW-DF2 against r²SCAN+rVV10": {"on_each_member's_sign": {"agree": 2, "disagree": 0}, "on_each_pair's_order": {"agree": 0, "disagree": 0, "too_close_to_tell": 1}, "mean_difference": -82.0, "mean_absolute_difference_as_percent_of_the_mean_size": 3.8, "mean_absolute_difference_in_changes_between_members_as_percent_of_their_mean_size": null}, "PBEsol against r²SCAN+rVV10": {"on_each_member's_sign": {"agree": 2, "disagree": 0}, "on_each_pair's_order": {"agree": 0, "disagree": 0, "too_close_to_tell": 1}, "mean_difference": -70.0, "mean_absolute_difference_as_percent_of_the_mean_size": 3.2, "mean_absolute_difference_in_changes_between_members_as_percent_of_their_mean_size": null}}}, {"quantity": "the harmonic wavenumber of the highest heavy-atom stretch of CH₃ on M, after the step, in cm⁻¹", "methods_and_checks": ["Plane-wave PAW DFT on slabs in VASP 6.6.1, with each method's force constants at its own minimum, for the atoms around the named group alone. In the quantity's name, M stands for an added group's central atom, A for one of the face's own atoms other than C, N, O or a chalcogen, and Hal for a halogen. A mean is over r²SCAN+rVV10's modes of that motion, by our code's assignment, whatever their phase or intensity, so neither it nor a highest mode need be where a member's band peaks. The other methods' modes are matched to those. Anharmonicity, which these values lack, lowers a stretch of H by about 4%, or more if it's hydrogen-bonded. Against 31 measured bands of groups on semiconductors, r²SCAN+rVV10's wavenumbers (with anharmonicity for stretches of H, and otherwise harmonic) are a median 0.6% off, or 12 cm⁻¹, with 12 too high. 30 are within 6%, and the worst is 7% off. Of 23 differences of 20 cm⁻¹ or more between like bands, 23 have the right sign, and their median error is 30%. That passed our marks, which were a median of 2.5%, nine in ten within 6%, four signs in five, and differences to 50%."], "members": [{"member": "at the two atoms of one dimer (bare Si and bare Ge)", "note": "Here it's the highest heavy-atom stretch of CH₃ on Si.", "r²SCAN+rVV10": 709.0, "rev-vdW-DF2": 687.0, "PBEsol": 697.0}, {"member": "at the two atoms of one dimer (bare Si and bare Si)", "note": "Here it's the highest heavy-atom stretch of CH₃ on Si.", "r²SCAN+rVV10": 709.0, "rev-vdW-DF2": 688.0, "PBEsol": 697.0}], "agreement": {"margin": 10.0, "all methods": {"on_each_member's_sign": {"agree": 2, "disagree": 0}, "on_each_pair's_order": {"agree": 0, "disagree": 0, "too_close_to_tell": 1}}, "rev-vdW-DF2 against r²SCAN+rVV10": {"on_each_member's_sign": {"agree": 2, "disagree": 0}, "on_each_pair's_order": {"agree": 0, "disagree": 0, "too_close_to_tell": 1}, "mean_difference": -21.5, "mean_absolute_difference_as_percent_of_the_mean_size": 3.0, "mean_absolute_difference_in_changes_between_members_as_percent_of_their_mean_size": null}, "PBEsol against r²SCAN+rVV10": {"on_each_member's_sign": {"agree": 2, "disagree": 0}, "on_each_pair's_order": {"agree": 0, "disagree": 0, "too_close_to_tell": 1}, "mean_difference": -12.0, "mean_absolute_difference_as_percent_of_the_mean_size": 1.7, "mean_absolute_difference_in_changes_between_members_as_percent_of_their_mean_size": null}}}, {"quantity": "the harmonic wavenumber of the mean umbrella of CH₃ on M, after the step, in cm⁻¹", "methods_and_checks": ["Plane-wave PAW DFT on slabs in VASP 6.6.1, with each method's force constants at its own minimum, for the atoms around the named group alone. In the quantity's name, M stands for an added group's central atom, A for one of the face's own atoms other than C, N, O or a chalcogen, and Hal for a halogen. A mean is over r²SCAN+rVV10's modes of that motion, by our code's assignment, whatever their phase or intensity, so neither it nor a highest mode need be where a member's band peaks. The other methods' modes are matched to those. Anharmonicity, which these values lack, lowers a stretch of H by about 4%, or more if it's hydrogen-bonded. Against 31 measured bands of groups on semiconductors, r²SCAN+rVV10's wavenumbers (with anharmonicity for stretches of H, and otherwise harmonic) are a median 0.6% off, or 12 cm⁻¹, with 12 too high. 30 are within 6%, and the worst is 7% off. Of 23 differences of 20 cm⁻¹ or more between like bands, 23 have the right sign, and their median error is 30%. That passed our marks, which were a median of 2.5%, nine in ten within 6%, four signs in five, and differences to 50%."], "members": [{"member": "at the two atoms of one dimer (bare Si and bare Ge)", "note": "Here it's the mean umbrella of CH₃ on Si.", "r²SCAN+rVV10": 1264.0, "rev-vdW-DF2": 1235.0, "PBEsol": 1207.0}, {"member": "at the two atoms of one dimer (bare Si and bare Si)", "note": "Here it's the mean umbrella of CH₃ on Si.", "r²SCAN+rVV10": 1265.0, "rev-vdW-DF2": 1235.0, "PBEsol": 1208.0}], "agreement": {"margin": 10.0, "all methods": {"on_each_member's_sign": {"agree": 2, "disagree": 0}, "on_each_pair's_order": {"agree": 0, "disagree": 0, "too_close_to_tell": 1}}, "rev-vdW-DF2 against r²SCAN+rVV10": {"on_each_member's_sign": {"agree": 2, "disagree": 0}, "on_each_pair's_order": {"agree": 0, "disagree": 0, "too_close_to_tell": 1}, "mean_difference": -29.5, "mean_absolute_difference_as_percent_of_the_mean_size": 2.3, "mean_absolute_difference_in_changes_between_members_as_percent_of_their_mean_size": null}, "PBEsol against r²SCAN+rVV10": {"on_each_member's_sign": {"agree": 2, "disagree": 0}, "on_each_pair's_order": {"agree": 0, "disagree": 0, "too_close_to_tell": 1}, "mean_difference": -57.0, "mean_absolute_difference_as_percent_of_the_mean_size": 4.5, "mean_absolute_difference_in_changes_between_members_as_percent_of_their_mean_size": null}}}, {"quantity": "the harmonic wavenumber of the mean scissor of MH₂, after the step, in cm⁻¹", "methods_and_checks": ["Plane-wave PAW DFT on slabs in VASP 6.6.1, with each method's force constants at its own minimum, for the atoms around the named group alone. In the quantity's name, M stands for an added group's central atom, A for one of the face's own atoms other than C, N, O or a chalcogen, and Hal for a halogen. A mean is over r²SCAN+rVV10's modes of that motion, by our code's assignment, whatever their phase or intensity, so neither it nor a highest mode need be where a member's band peaks. The other methods' modes are matched to those. Anharmonicity, which these values lack, lowers a stretch of H by about 4%, or more if it's hydrogen-bonded. Against 31 measured bands of groups on semiconductors, r²SCAN+rVV10's wavenumbers (with anharmonicity for stretches of H, and otherwise harmonic) are a median 0.6% off, or 12 cm⁻¹, with 12 too high. 30 are within 6%, and the worst is 7% off. Of 23 differences of 20 cm⁻¹ or more between like bands, 23 have the right sign, and their median error is 30%. That passed our marks, which were a median of 2.5%, nine in ten within 6%, four signs in five, and differences to 50%."], "members": [{"member": "at the two atoms of one dimer (bare Si and bare Ge)", "note": "Here it's the mean scissor of SiH₂ on C and Ge.", "r²SCAN+rVV10": 936.0, "rev-vdW-DF2": 903.0, "PBEsol": 888.0}, {"member": "at the two atoms of one dimer (bare Si and bare Si)", "note": "Here it's the mean scissor of SiH₂ on C and Si.", "r²SCAN+rVV10": 934.0, "rev-vdW-DF2": 900.0, "PBEsol": 885.0}], "agreement": {"margin": 10.0, "all methods": {"on_each_member's_sign": {"agree": 2, "disagree": 0}, "on_each_pair's_order": {"agree": 0, "disagree": 0, "too_close_to_tell": 1}}, "rev-vdW-DF2 against r²SCAN+rVV10": {"on_each_member's_sign": {"agree": 2, "disagree": 0}, "on_each_pair's_order": {"agree": 0, "disagree": 0, "too_close_to_tell": 1}, "mean_difference": -33.5, "mean_absolute_difference_as_percent_of_the_mean_size": 3.6, "mean_absolute_difference_in_changes_between_members_as_percent_of_their_mean_size": null}, "PBEsol against r²SCAN+rVV10": {"on_each_member's_sign": {"agree": 2, "disagree": 0}, "on_each_pair's_order": {"agree": 0, "disagree": 0, "too_close_to_tell": 1}, "mean_difference": -48.5, "mean_absolute_difference_as_percent_of_the_mean_size": 5.2, "mean_absolute_difference_in_changes_between_members_as_percent_of_their_mean_size": null}}}]}